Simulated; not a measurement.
{"step": "CH2CHC* → CHCHC* + H*", "face": "C54-TiSi₂(131)", "about": "Part of a network of reactions for the thermal atomic layer deposition of TiSi2 on itself. The slab was cut from the crystal at rev-vdW-DF2's lattice (a = 4.805, b = 8.267, c = 8.541 Å), and is 7.5 Å thick, with its lowest 50% of atoms held and Si and Ti outermost. In rev-vdW-DF2 its surface energy is 10% above that of the lowest face that was tried, (111), at chemical potentials midway between those of the film's equilibria with its two neighbouring solids. In rev-vdW-DF2's tests of this slab with Cl, CO and an adatom, a finer k-mesh than the energies' moved an energy of adsorption by up to 0.01 eV (0.8%), a wider cell (where the site was the same) by 0.008 eV (0.5%), and more held layers by 0.01 eV (0.7%), where the percentages are of those energies' mean size. By rev-vdW-DF2's static energies this ending would take up more Si even at the film's Si-poor limit, so a lone fragment here binds to a face that would probably be partly covered. The film is taken to be this form of the crystal, though it may grow in another, or be amorphous.", "method": "Plane-wave PAW DFT in our DFT code. rev-vdW-DF2 made the structures and vibrations, from starts that learned potentials proposed, and r²SCAN+rVV10, optB88-vdW and RPBE are single points on those structures. optB88-vdW is close kin to rev-vdW-DF2, so their agreement shows little, and RPBE has no dispersion, so it binds large fragments too weakly. A star marks what is adsorbed. Each fragment is alone in its cell on a clean face, where a film that grows is crowded and rough. Energies are electronic, with no zero-point energy unless they say so. The slab is Ti24Si48, with its lowest 36 atoms held, in a cell of 1.11 nm² by 22.5 Å, with a dipole correction. Its k-mesh is 2×2 shifted for structures and 3×3 shifted for energies, which are extrapolated from a Gaussian smearing of 0.2 eV. Each energy had a search for lower electronic states. rev-vdW-DF2's also tested for a magnet, and the other methods have spin only where it found one. Wavenumbers are with the slab held still, so by the reduced mass the stretch of a bond to one of its atoms is too low, by up to about half where that atom is much the lighter. Reactants and products are each at their lowest found, and apart, from runs that aren't among those timed here. Atoms count as bonded within 1.22 times the sum of their covalent radii plus 0.1 Å, and hollows of different stacking aren't told apart.", "search": "The learned potential PET-MAD began 18 scans and 40 guesses with the bonds half made, and refined the lowest, which it also tried at 24 other places. Another learned potential climbed from 32 copies of the lowest tops. DFT tried 4 of the lowest paths, and a lower one may exist. Moves between sites and conformers are taken to be faster than the step. One calculator jumped between all these structures, which is the likely cause of any warning on its trajectory's energy.", "known_errors": ["Against 15 barriers of small molecules on Ru, Rh, Ir and NiAl, derived from measurements (three are those of functionals that match molecular beams, one of them RPBE), the mean absolute error was 0.41 eV (46% of the mean size) in rev-vdW-DF2, 0.50 (55%) in r²SCAN+rVV10, 0.35 (39%) in optB88-vdW and 0.16 (18%) in RPBE. On average rev-vdW-DF2 put the 7 from the gas 0.56 eV (77%) too low, the 5 splittings on the surface 0.29 eV (31%) too low and the 3 recombinations 0.28 eV (22%) too high. In rev-vdW-DF2, 29 differences between them of over 0.2 eV (0.87 on average) were 58% off, and 86% had the right sign. So rev-vdW-DF2 missed our pass mark (0.2 eV and 25%, with differences under 50% off and 85% right in sign). RPBE met it. Trends between faces are barely tested. No measured case had a halogen, a precursor or a large ligand, or was on Mo or a silicide.", "A random 162 steps were searched again on PET-MAD alone, about three times as hard and from another seed. In rev-vdW-DF2 its top was over 0.1 eV lower (about 14% of a typical barrier) in 24, and that much higher in 11. Only 10 of the lower ones were converged saddles that lead to the products, and those were at most 0.5 eV lower.", "As a test of the program alone, VASP made r²SCAN+rVV10 single points on the same structures for 1099 steps of smaller fragments without spin. Its barriers differed from our DFT code's by a mean 0.004 eV (0.6% of their mean size), and by at most 0.03."], "outcome": "The top is a saddle that was converged on DFT's forces, with a negative curvature along its mode. DFT relaxations from its two sides gave the structures before and after it. Those could stop at 0.05 eV/Å, so either may be a shelf and no true minimum.", "top_above_the_reactants_eV": {"rev-vdW-DF2": 0.99, "r²SCAN+rVV10": 1.04, "optB88-vdW": 1.08, "RPBE": 1.18, "range": "0.19 eV, 18% of their mean size (0.09 eV without RPBE)"}, "reaction_energy_eV": {"rev-vdW-DF2": 0.23, "r²SCAN+rVV10": 0.24, "optB88-vdW": 0.28, "RPBE": 0.41, "range": "0.18 eV, 62% of their mean size (0.05 eV without RPBE)", "signs": "agree"}, "rates": {"about": "By transition-state theory, at kT/h over the highest in free energy of the top and the two sides, with no tunnelling, diffusion or count of equivalent paths. Where two fragments meet, a constant is per site, and is to be multiplied by both coverages. The adsorbate's atoms vibrate harmonically on a rigid slab, with imaginary modes and those under 50 cm⁻¹ raised to that, which understates the entropy of what is loosely bound.", "°C": [200, 300, 400], "forward": {"rev-vdW-DF2_zero_point_change_to_the_top_eV": -0.14, "rev-vdW-DF2_prefactor_over_the_top_at_300_°C_per_s": "2.2e+12", "log10_rate_constant_per_s": {"rev-vdW-DF2": [3.3, 4.9, 6.0], "r²SCAN+rVV10": [2.7, 4.4, 5.6], "optB88-vdW": [2.4, 4.1, 5.4], "RPBE": [1.3, 3.2, 4.6], "range": [2.0, 1.7, 1.4], "range_without_RPBE": [0.9, 0.8, 0.6]}}, "backward": {"rev-vdW-DF2_zero_point_change_to_the_top_eV": -0.01, "rev-vdW-DF2_prefactor_over_the_top_at_300_°C_per_s": "6.4e+12", "log10_rate_constant_per_s": {"rev-vdW-DF2": [4.8, 6.2, 7.2], "r²SCAN+rVV10": [4.4, 5.9, 6.9], "optB88-vdW": [4.3, 5.8, 6.9], "RPBE": [4.7, 6.1, 7.1], "range": [0.5, 0.4, 0.3], "range_without_RPBE": [0.5, 0.4, 0.3]}}}, "in_rev-vdW-DF2": {"apart": {"CH2CHC*": "C to 1 Si and 2 Ti; C to 1 Ti (×2)", "CHCHC*": "C to 2 Si and 1 Ti; C to 1 Ti; C to 1 Si and 1 Ti", "H*": "H to 2 Ti"}, "along_the_path": {"before": {"eV_against_the_top_on_the_structures_mesh": -0.88, "parting_C4–H5_Å": 1.09, "bonded": "C to 1 Si and 2 Ti; C to 1 Ti (×2)"}, "top": {"eV_against_the_top_on_the_structures_mesh": 0.0, "parting_C4–H5_Å": 1.45, "bonded": "C to 1 Si and 2 Ti; C to 1 Ti; C to 1 Si and 1 Ti; H to 1 Si and 1 Ti"}, "after": {"eV_against_the_top_on_the_structures_mesh": -0.08, "parting_C4–H5_Å": 1.92, "bonded": "C to 1 Si and 2 Ti; C to 1 Ti; C to 1 Si and 1 Ti; H to 1 Si and 1 Ti"}}, "at_the_top": {"bonds_to_the_slab_Å": {"C1–Si(s)": [1.89], "C1–Ti(s)": [2.04, 2.25], "C2–Ti(s)": [2.27], "C4–Si(s)": [2.04], "C4–Ti(s)": [2.2], "H5–Ti(s)": [1.83], "H5–Si(s)": [1.87]}, "own_bonds_Å": {"C1–C2": 1.43, "C2–H3": 1.1, "C2–C4": 1.44, "C4–H6": 1.1}, "bader_charge_e": -2.17, "bader_charges_e": {"C1": -1.27, "C2": -0.13, "H3": 0.04, "C4": -0.68, "H5": -0.19, "H6": 0.06}, "work_function_eV": {"clean": 4.38, "with_it": 4.26}, "d_band_centre_of_the_bonded_atoms_when_clean_eV": 1.09, "largest_move_of_a_slab_atom_Å": 0.35, "wavenumbers_cm-1": "662i 254 287 385 413 459 496 675 777 871 948 1009 1163 1173 1303 1477 2971 3009", "structure_Å": "C1 0.00 0.00 0.95; C2 -0.20 1.08 1.87; H3 -0.64 0.87 2.85; C4 -0.01 2.44 1.47; H5 -1.18 3.08 0.89; H6 0.01 3.24 2.23; Ti(s) -0.35 -1.38 -0.51; Ti(s) -1.30 1.53 -0.06; Si(s) 1.52 0.32 -0.14; Si(s) 0.98 2.76 -0.28; Si(s) -1.91 4.02 -0.55"}}, "run_times": ["a search for a fragment's poses with the learned potential PET-MAD (78 atoms): 514 s on 16 vCPUs (AMD EPYC).", "a search for a step's saddles with the learned potential PET-MAD (78 atoms): 916 s on 16 vCPUs (AMD EPYC).", "rev-vdW-DF2 search for a saddle and its ends in our DFT code, with the learned potential PET-MAD choosing the steps, 2 runs (78 atoms): 559 to 592 s each on 16 vCPUs (Intel Xeon).", "rev-vdW-DF2 relaxation of a slab in our DFT code (72 atoms): 31 s on 16 vCPUs (AMD EPYC).", "rev-vdW-DF2 single point on a slab in our DFT code, with a search for lower electronic states, 3 runs (72 to 78 atoms): 17 to 243 s each on 16 vCPUs (AMD EPYC, Intel Xeon).", "r²SCAN+rVV10 single point on a slab in our DFT code, with a search for lower electronic states, 2 runs (72 to 78 atoms): 97 to 235 s each on 16 vCPUs (AMD EPYC, Intel Xeon).", "optB88-vdW single point on a slab in our DFT code, with a search for lower electronic states, 2 runs (72 to 78 atoms): 41 to 54 s each on 16 vCPUs (AMD EPYC, Intel Xeon).", "RPBE single point on a slab in our DFT code, with a search for lower electronic states, 2 runs (72 to 78 atoms): 37 to 38 s each on 16 vCPUs (AMD EPYC, Intel Xeon).", "searches for saddles and their ends with a learned potential, and not DFT (78 atoms): 16 s on one shared H100.", "rev-vdW-DF2 force constants of an adsorbate by finite differences in our DFT code (78 atoms): 369 s on 16 vCPUs (AMD EPYC)."]}